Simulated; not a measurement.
{"formula": "AuCH5SBr3", "space_group": "P1", "property": "relaxed structure and formation energy", "method": {"name": "r²SCAN+rVV10", "program": "dft", "known_error": "On molecular and organic crystals with hydrogen in our tests, none with a Hubbard U, it put 14 formation energies 0.1 eV per atom below their measured enthalpies, and made volumes 5% too small, on average. Its competing phases and elements may have used any of our builds. Put on one zero, their energies agreed within 0.13 meV per atom in nine of ten, but about one magnetic run in fifty ended in another state."}, "notes": ["DFT took every step of the relaxation. No distortion of lower symmetry was looked for, except any that an order of spins or orbitals brings, so the crystal may be unstable against one.", "The values with spin–orbit coupling rest on a further run, with no atom moved. All the others leave it out.", "The hull is built from a list of measured and predicted phases of these elements, in the same method. Most of those were relaxed by a learned potential and then loosely by DFT, which in a few left the potential's cell as it was.", "In our tests the cohesive energies of 22 transition metals missed by 0.4 eV per atom on average, and a compound carries its elements' errors in proportion.", "The states at the Fermi level are averaged over about 0.1 eV.", "The formation energy leaves out zero-point energy, which matters with so much hydrogen.", "A label such as Au1 counts that element's sites, in the structure's order.", "Our list of phases has no other structure of this formula, so none was compared."], "caution": "Some of these results are doubtful; see the notes after them.", "values": {"formation_energy_eV_per_atom": -0.229, "energy_above_hull_meV_per_atom": 0, "cohesive_energy_eV_per_atom": 3.02, "band_gap_eV": 0.0, "states_at_fermi_level_per_eV_per_atom": 0.04, "unenhanced_sommerfeld_coefficient_mJ_per_K2_per_mol_of_atoms": 0.11, "density_g_per_cm3": 4.42, "volume_Å3_per_atom": 16.59, "magnetic_order": "none", "formation_energy_with_spin_orbit_eV_per_atom": -0.227, "band_gap_with_spin_orbit_eV": 0.0, "states_at_fermi_level_with_spin_orbit_per_eV_per_atom": 0.05, "dimensions_of_bonding": 1, "is_polar": true, "nearest_neighbours_Å": {"C–H": 1.09, "H–S": 1.36, "H–Br": 2.26, "Au–Br": 2.45}, "neighbours": {"Au1": "4 Br at 2.45 to 2.67 Å [AuBr₄ square]", "Au2": "6 Br (4 at 2.46 to 2.66 and 2 at 3.30 to 3.37 Å) [AuBr₄ square]", "C1 and C2": "3 H at 1.09 Å and 1 S at 1.80 Å", "H1, H2, H4, H6, H7 and H9": "1 C at 1.09 Å", "H3, H5 and H8": "1 S at 1.36 to 1.37 Å, facing 1 Br at 2.55 to 2.68 Å (S–H···Br 124 to 141°)", "H10": "1 S at 1.38 Å, facing 1 Br at 2.26 Å (S–H···Br 176°)", "S1 and S2": "2 H at 1.36 to 1.38 Å (92 to 95° apart) and 1 C at 1.80 Å", "Br1": "2 Au at 2.45 and 3.30 Å (169° apart)", "Br2 and Br5": "1 Au at 2.46 to 2.47 Å", "Br3 and Br4": "2 Au at 2.66 to 2.67 Å (179 to 180° apart)", "Br6": "1 H at 2.26 Å (bonded to another atom) and 2 Au at 2.46 and 3.37 Å (Au–Br–Au 173°)"}, "lowest_mixture_of_other_formulas": [{"formula": "AuH3SBr3", "space_group": "Pc", "share_of_atoms": 0.727, "formation_energy_eV_per_atom": -0.233, "structure_is_from": "Alexandria"}, {"formula": "CH4", "space_group": "I-43m", "share_of_atoms": 0.227, "formation_energy_eV_per_atom": -0.258, "structure_is_from": "the Materials Project"}, {"formula": "C", "share_of_atoms": 0.045}], "energy_above_that_mixture_meV_per_atom": -1}, "structure": {"cell": {"a": 5.328, "b": 8.065, "c": 8.595, "alpha": 87.66, "beta": 95.49, "gamma": 96.76}, "sites": [["Au", "1a", 0, 0, 0], ["Au", "1a", -0.0099, 0.512, 0.5033], ["C", "1a", 0.3631, 0.0668, 0.4696], ["C", "1a", 0.5877, 0.5203, 0.9227], ["H", "1a", 0.214, -0.0239, 0.4181], ["H", "1a", 0.3072, 0.1225, 0.5721], ["H", "1a", 0.2198, 0.5713, 0.0529], ["H", "1a", 0.4864, 0.4638, 0.8187], ["H", "1a", 0.5279, 0.8535, 0.6369], ["H", "1a", 0.4221, 0.1611, 0.3825], ["H", "1a", 0.6197, 0.6555, 0.9104], ["H", "1a", 0.5309, 0.5588, 0.1929], ["H", "1a", 0.7637, 0.4654, 0.9516], ["H", "1a", 0.7703, 0.0643, 0.6263], ["S", "1a", 0.3963, 0.4613, 0.0812], ["S", "1a", 0.6322, 0.9534, 0.5231], ["Br", "1a", -0.0146, 0.7685, 0.1941], ["Br", "1a", 0.0717, 0.7224, 0.7077], ["Br", "1a", 0.5001, 0.999, 0.9995], ["Br", "1a", 0.4901, 0.514, 0.5004], ["Br", "1a", 0.9102, 0.3, 0.3009], ["Br", "1a", 1.0115, 0.2296, 0.8023]], "relaxed_in": "r²SCAN+rVV10", "before_relaxation": {"source": "a calculated one from the Alexandria database", "space_group": "P1", "cell": {"a": 5.419, "b": 8.825, "c": 9.238, "alpha": 90.86, "beta": 93.62, "gamma": 95.08}, "sites": [["Au", "1a", 0, 0, 0], ["Au", "1a", 0.0093, 0.5479, 0.4946], ["C", "1a", 0.3931, 0.1083, 0.4813], ["C", "1a", 0.5209, 0.5296, 0.9207], ["H", "1a", 0.262, 0.0502, 0.3991], ["H", "1a", 0.2982, 0.1468, 0.5745], ["H", "1a", 0.3052, 0.6358, 0.1191], ["H", "1a", 0.3525, 0.4722, 0.8657], ["H", "1a", 0.4487, 0.8803, 0.6169], ["H", "1a", 0.5014, 0.2028, 0.4326], ["H", "1a", 0.5565, 0.6461, 0.8837], ["H", "1a", 0.6737, 0.6351, 0.1555], ["H", "1a", 0.6778, 0.462, 0.9048], ["H", "1a", 0.7314, 0.0528, 0.6556], ["S", "1a", 0.476, 0.5285, 0.1135], ["S", "1a", 0.6089, 0.9719, 0.5372], ["Br", "1a", 0.0089, 0.8045, 0.1911], ["Br", "1a", 0.0674, 0.753, 0.6839], ["Br", "1a", 0.4994, 0.9936, 0.9967], ["Br", "1a", 0.5091, 0.5499, 0.492], ["Br", "1a", 0.9523, 0.3411, 0.3095], ["Br", "1a", 0.992, 0.2008, 0.8153]]}}, "notes_on_the_results": {"notes": ["The crystal's relaxation moved far from the starting structure.", "Through its 4 Br, Au1 shares corners with 4 Au (Au–Br–Au 169 to 180°). Through its 6 Br, Au2 shares corners with 4 Au (Au–Br–Au 169 to 179°). That count leaves out C and S.", "The strongest bonds, judged by their lengths, form chains and separate CH₅S groups, and the shortest contact between those is H–Br at 2.26 Å. Between atoms other than H it is Au–Br at 3.30 Å.", "The formation energy is relative to fcc Au, graphite, H₂ molecules, orthorhombic S₈ and solid Br₂.", "No lower state came from starting with parallel or opposed spins.", "Its Fermi level lies about 1.2 eV below a gap of about 1.1 eV, with 2 holes between them for every 22 atoms."]}, "run_times": {"relaxation_and_ground_state": ["The learned potential PET-MAD, first guess at the structure, which DFT may not use (22 atoms): 14 s on 4 vCPUs (AMD EPYC).", "r²SCAN+rVV10 single point, 21 runs: from 7 s (22 atoms, 60 k-points, light settings) to 41 s (44 atoms, 32 k-points, spin-polarised, light settings) on 16 vCPUs, summing to 6.1 min.", "r²SCAN+rVV10 relaxation, 7 runs (22 atoms): from 10 s (45 k-points, 2 steps) to 2.2 min (252 k-points, 9 steps) on 16 vCPUs, summing to 7.6 min.", "r²SCAN+rVV10 single point with band energies (22 atoms, 144 k-points, bands at 357 k-points): 73 s on 16 vCPUs (Intel Xeon).", "r²SCAN+rVV10 single point with density of states (22 atoms, 64 k-points, 512-point k-mesh for the density of states): 34 s on 16 vCPUs (Intel Xeon).", "r²SCAN+rVV10+SOC single point with density of states (22 atoms, 64 k-points, 512-point k-mesh for the density of states): 2.8 min on 16 vCPUs (Intel Xeon).", "Together these used 4.9 vCPU-hours."]}}